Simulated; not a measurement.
{"formula": "C10H8ClNO", "space_group": "P-1", "property": "relaxed structure and formation energy", "method": {"name": "r²SCAN+rVV10", "program": "dft", "known_error": "On molecular and organic crystals with hydrogen in our tests, none with a Hubbard U, it put 14 formation energies 0.1 eV per atom below their measured enthalpies, and made volumes 5% too small, on average. Its competing phases and elements may have used any of our builds. Put on one zero, their energies agreed within 0.13 meV per atom in nine of ten, but about one magnetic run in fifty ended in another state."}, "notes": ["The hull is built from a list of measured and predicted phases of these elements, in the same method. Most of those were relaxed by a learned potential and then loosely by DFT, which in a few left the potential's cell as it was.", "The formation energy leaves out zero-point energy, which matters with so much hydrogen.", "The cohesive energy is relative to free atoms, and not to free molecules.", "An organic compound can lie far above the hull and still keep, since its bonds change only over high barriers.", "The groups are judged by their atoms' distances, and leave out bonds to metals.", "A label such as C1 counts that element's sites, in the structure's order.", "The formation energy is relative to graphite, H₂ molecules, O₂ molecules, N₂ molecules and Cl₂ molecules.", "Our list of phases has no other structure of this formula, so none was compared.", "In a crystal of molecules, the gap in r²SCAN+rVV10 was typically 35 to 45% narrower than by G₀W₀ in our tests."], "structure": {"cell": {"a": 6.99, "b": 7.09, "c": 9.05, "alpha": 93.13, "beta": 106.74, "gamma": 109.88}, "sites": [["C", "2i", 0.0232, 0.2955, 0.3319], ["C", "2i", 0.0398, 0.2233, 0.6253], ["C", "2i", 0.0624, 0.1892, 0.7806], ["C", "2i", 0.1597, 0.8012, 0.4856], ["C", "2i", 0.1723, 0.7624, 0.6343], ["C", "2i", 0.2251, 0.284, 0.5768], ["C", "2i", 0.2617, 0.218, 0.8838], ["C", "2i", 0.3806, 0.7854, 0.7569], ["C", "2i", 0.4274, 0.3111, 0.6842], ["C", "2i", 0.445, 0.2804, 0.8354], ["H", "2i", 0.0807, 0.8622, 0.1847], ["H", "2i", 0.2772, 0.1916, 1.0028], ["H", "2i", 0.305, 0.8543, 0.4536], ["H", "2i", 0.3686, 0.6383, 0.7943], ["H", "2i", 0.4026, 0.889, 0.8601], ["H", "2i", 0.3983, 0.6958, 0.082], ["H", "2i", 0.4022, 0.2372, 0.3375], ["H", "2i", 0.4332, 0.6389, 0.3544], ["O", "2i", 0.4386, 0.1315, 0.2916], ["N", "2i", 0.211, 0.3166, 0.4275], ["Cl", "2i", 0.0154, 0.3416, 0.1427]], "relaxed_in": "r²SCAN+rVV10", "before_relaxation": {"source": "a measured one from the Crystallography Open Database", "space_group": "P-1", "cell": {"a": 7.088, "b": 7.22, "c": 9.14, "alpha": 92.55, "beta": 106.95, "gamma": 110.32}, "sites": [["C", "2i", 0.0202, 0.295, 0.3317], ["C", "2i", 0.0377, 0.2227, 0.6239], ["C", "2i", 0.0605, 0.1888, 0.779], ["C", "2i", 0.1609, 0.8022, 0.4858], ["C", "2i", 0.1735, 0.7637, 0.6338], ["C", "2i", 0.2199, 0.2839, 0.5752], ["C", "2i", 0.2582, 0.2186, 0.8812], ["C", "2i", 0.3796, 0.7858, 0.7555], ["C", "2i", 0.4215, 0.3124, 0.6816], ["C", "2i", 0.4398, 0.2819, 0.8322], ["H", "2i", 0.0842, 0.8642, 0.1925], ["H", "2i", 0.2763, 0.1976, 0.9997], ["H", "2i", 0.3035, 0.8551, 0.4545], ["H", "2i", 0.3659, 0.6425, 0.7947], ["H", "2i", 0.4035, 0.8878, 0.857], ["H", "2i", 0.4053, 0.6961, 0.0887], ["H", "2i", 0.4117, 0.24, 0.339], ["H", "2i", 0.4447, 0.6398, 0.3602], ["O", "2i", 0.4423, 0.134, 0.2948], ["N", "2i", 0.2064, 0.3169, 0.4263], ["Cl", "2i", 0.0121, 0.3413, 0.1442]]}}, "values": {"formation_energy_eV_per_atom": -0.127, "energy_above_hull_meV_per_atom": 257, "cohesive_energy_eV_per_atom": 5.11, "band_gap_eV": 3.18, "gap_is_direct": false, "least_direct_gap_eV": 3.23, "density_g_per_cm3": 1.62, "volume_Å3_per_atom": 9.48, "magnetic_order": "none", "covalent_groups_of_non_metals_per_formula_unit": {"C10H8ClNO": 1}, "dimensions_of_bonding": 0, "is_polar": false, "nearest_neighbours_Å": {"H–O": 0.98, "C–H": 1.08, "C–N": 1.3, "C–C": 1.37, "C–Cl": 1.75}, "neighbours": {"C1": "1 N at 1.30 Å, 1 C at 1.41 Å (N–C–C 127°) and 1 Cl at 1.75 Å", "C2 and C5": "3 C at 1.37 to 1.51 Å", "C3, C4, C7, C9 and C10": "1 H at 1.08 to 1.09 Å and 2 C at 1.37 to 1.41 Å (C–C–C 120 to 121°)", "C6": "1 N at 1.36 Å and 2 C at 1.41 and 1.42 Å", "C8": "2 H at 1.10 Å (106° apart), 1 O at 1.41 Å and 1 C at 1.51 Å (O–C–C 113°)", "H1, H2, H3, H4, H5, H6 and H8": "1 C at 1.08 to 1.10 Å", "H7": "1 O at 0.98 Å, facing 1 N at 1.96 Å (O–H···N 150°)", "O": "1 H at 0.98 Å and 1 C at 1.41 Å", "N": "2 C at 1.30 and 1.36 Å (118° apart)", "Cl": "1 C at 1.75 Å"}, "lowest_mixture_of_other_formulas": [{"formula": "C", "share_of_atoms": 0.452}, {"formula": "NH4Cl", "space_group": "P-43m", "share_of_atoms": 0.286, "formation_energy_eV_per_atom": -0.706, "structure_is_from": "the Materials Project"}, {"formula": "H2O", "space_group": "R-3", "share_of_atoms": 0.143, "formation_energy_eV_per_atom": -1.067, "structure_is_from": "the Materials Project"}, {"formula": "CH4", "space_group": "I-43m", "share_of_atoms": 0.119, "formation_energy_eV_per_atom": -0.258, "structure_is_from": "the Materials Project"}], "energy_above_that_mixture_meV_per_atom": 257}, "measured": ["Measured at 100 K: a = 7.088 Å, b = 7.220 Å, c = 9.140 Å, α = 92.55°, β = 106.95° and γ = 110.32° (The journal of physical chemistry. A, 2010; COD 1502741). The relaxed volume is 3.9% smaller. In the measured cell, the relaxed fractional coordinates put every atom within 0.09 Å of its measured place.", "Measured: volume 9.86 Å³/atom (100 K, diffraction)."], "notes_on_the_results": {"notes": ["DFT reaches this structure both by itself and after a learned potential has taken the relaxation's first steps. No distortion of lower symmetry was looked for, except any that an order of spins or orbitals brings, so the crystal may be unstable against one.", "The strongest bonds, judged by their lengths, form separate C₁₀H₈ONCl groups, and the shortest contact between those is H–N at 1.96 Å. Between atoms other than H it is O–N at 2.85 Å.", "No moments survive from a start with parallel spins.", "The band gap is indirect, from a point near k = (−0.17, 0.5, 0.29) to a point near k = (0.05, 0.15, −0.22). The least direct gap lies at a point near k = (0.07, 0.44, −0.37). Here k is in the reciprocal axes of the conventional cell."]}, "run_times": {"relaxation_and_ground_state": ["The learned potential PET-MAD, first guess at the structure, which DFT may not use (42 atoms): 44 s on 4 vCPUs (AMD EPYC).", "r²SCAN+rVV10 single point, 2 runs (42 atoms, 24 k-points, spin-polarised): 10 to 11 s each on 16 vCPUs (AMD EPYC).", "r²SCAN+rVV10 relaxation, 5 runs (42 atoms): from 9 s (18 k-points, 5 steps) to 29 s (24 k-points, 15 steps) on 16 vCPUs (AMD EPYC), summing to 83 s.", "r²SCAN+rVV10 single point with band energies, 3 runs (42 atoms, 24 k-points): from 14 s (bands at 106 k-points) to 21 s (bands at 54 k-points) on 16 vCPUs (AMD EPYC), summing to 50 s.", "Together these used 44 vCPU-minutes."]}}